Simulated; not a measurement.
{"series": "Capture at the levels of Sb_Si–v_Si in SiGe, ordered as zinc blende (the real alloy is random)", "what_changes": "the charge", "about": "These values are gathered from the members' own records, and the series may have further members that aren't given here. A pair of members is compared in the methods that have both. The methods disagree on it if two put it in opposite orders, each by more than any stated margin, and it's otherwise too close to tell if one is within that margin. Signs are counted likewise. A percentage is null where the mean size is within the margin. Agreement between methods doesn't show that they're right.", "quantities": [{"quantity": "the level above the valence band, in eV", "methods_and_checks": ["DFT, in supercells of 120 to 224 sites, with the screened hybrid HSE06, r²SCAN with 1/ε∞ of exact exchange (DD-r²SCAN), the middle-range hybrid HISS and plain r²SCAN. Each has its own band edges and its own curves, along the line between the two charges' minima. A small v is a vacancy. HSE06's levels passed their lab check, missing 55 measured ones, mostly in Si, Ge and GaN, by 0.13 eV on average (10% of the gap), while HISS's and r²SCAN's failed it. HSE06's differences within a host missed by 0.14 eV, nearly their own mean size, its only three in oxides were about 0.4 eV too shallow, and no gate oxide or silicon nitride was checked."], "members": [{"member": "(+1/0)", "note": "Its own record has further notes. The search for starts, in HSE06 or r²SCAN, met a state well under its own lowest Sb_Si–v_Si(+1), at this charge or another, in which the host had rearranged further or another defect had formed. That state wasn't taken as a start. The search for starts, in HSE06 or r²SCAN, met a state well under its own lowest Sb_Si–v_Si(0), at this charge or another, in which the host had rearranged further or another defect had formed. That state wasn't taken as a start.", "HSE06": 0.25, "DD-r²SCAN": 0.22, "HISS": 0.39}, {"member": "(0/-1)", "note": "Its own record has further notes. The search for starts, in HSE06 or r²SCAN, met a state well under its own lowest Sb_Si–v_Si(0), at this charge or another, in which the host had rearranged further or another defect had formed. That state wasn't taken as a start. The search for starts, in HSE06 or r²SCAN, met a state well under its own lowest Sb_Si–v_Si(-1), at this charge or another, in which the host had rearranged further or another defect had formed. That state wasn't taken as a start.", "HSE06": 0.5, "DD-r²SCAN": 0.45, "HISS": 0.65, "r²SCAN": 0.31}]}, {"quantity": "the mean of the two charges' relaxation energies, in eV"}, {"quantity": "the classical barrier to capturing an electron, in eV, where the level is in the gap and the curves give one under 2.5"}, {"quantity": "the classical barrier to capturing a hole, in eV, where the level is in the gap and the curves give one under 2.5"}]}